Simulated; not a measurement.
{"material": "amorphous Zn₇₈Sn₂₂ oxide", "nominal_atomic_percent": {"O": 54.95, "Sn": 9.91, "Zn": 35.14}, "how_its_cells_were_made": "The learned potential PET-MAD-S 1.6 cooled 6 melts of about 101 atoms (starting temperature 3000 to 3400 K) at 65 to 210 K/ps, with its pressure corrected to DFT's, to 45% of their starting temperature, and then to 300 K in a few ps. VASP, in r²SCAN+rVV10 without spin, then relaxed each glass's atoms and volume at 0 K. Springs kept the hot anions from pairing. So fast a quench leaves more disorder than a real glass has, and the composition may really crystallise or unmix.", "cell": "Number 5 of 6. One cell's values scatter about the glass's.", "atoms_in_the_cell": {"O": 56, "Sn": 10, "Zn": 36}, "structure": {"method": "A learned potential's quench, last relaxed in r²SCAN+rVV10 by our DFT code.", "cubic_cell_side_angstrom": 10.68, "positions_angstrom": {"O": [[5.09, 1.86, 4.13], [10.14, 10.21, 0.12], [6.77, 6.45, 2.47], [4.41, 10.56, 6.38], [2.23, 0.91, 0.3], [7.35, 9.06, 1.51], [4.98, 0.9, 1.59], [0.99, 4.82, 1.19], [9.52, 7.08, 0.92], [4.81, 5.77, 7.62], [7.17, 0.4, 9.24], [1.56, 8.4, 0.6], [8.2, 1.22, 1.11], [5.71, 4.63, 4.39], [8.77, 8.16, 4.05], [2.82, 3.41, 2.46], [9.89, 5.12, 9.09], [8.92, 8.52, 6.71], [0.92, 3.7, 4.61], [8.57, 4.3, 1.44], [3.87, 6.78, 2.19], [3.03, 8.19, 5.12], [7.11, 3.45, 9.31], [1.12, 6.85, 3.26], [6.09, 8.7, 7.56], [2.47, 3.42, 9.7], [7.86, 2.59, 3.62], [6.26, 6.31, 10.31], [2.49, 0.8, 4.64], [9.07, 3.12, 6.62], [10.3, 6.23, 6.06], [9.52, 0.3, 8.06], [3.17, 6.48, 10.11], [4.43, 1.03, 8.94], [7.36, 0.02, 5.96], [5.97, 3.7, 1.79], [0.49, 1.73, 2.2], [0.67, 9.19, 5.76], [3.1, 8.53, 7.72], [10.44, 9.69, 2.78], [6.27, 7.39, 5.08], [0.99, 3.02, 7.35], [9.87, 1.02, 5.1], [7.98, 8.45, 9.44], [0.44, 8.03, 8.76], [8.6, 5.31, 4.41], [3.68, 3.08, 6.95], [7.49, 5.76, 7.14], [10.51, 2.57, 10.46], [4.74, 9.13, 10.3], [5.28, 9.49, 3.75], [2.7, 9.87, 2.5], [2.04, 5.68, 7.48], [1.62, 0.37, 7.55], [6.4, 2.64, 6.65], [3.12, 5.5, 5.04]], "Sn": [[7.92, 1.88, 5.49], [1.09, 10.26, 1.33], [7.84, 9.77, 7.82], [8.24, 6.93, 5.63], [1.69, 2.83, 0.86], [2.51, 10.02, 6.08], [3.52, 6.87, 6.58], [7.36, 4.58, 3.07], [4.12, 0.34, 3.3], [2.2, 4.08, 6.16]], "Zn": [[9.94, 4.37, 5.41], [5.93, 4.59, 6.38], [1.7, 4.91, 3.18], [3.41, 4.98, 8.98], [0.83, 7.39, 5.09], [6.56, 6.96, 8.48], [4.07, 0.3, 0.06], [0.49, 3.68, 9.04], [6.11, 1.98, 8.67], [2.04, 6.49, 1.04], [5.1, 6.38, 3.66], [6.67, 4.44, 0.14], [10.1, 7.68, 2.64], [5.81, 9.32, 5.62], [0.1, 6.37, 7.91], [8.87, 10.21, 1.73], [4.7, 7.27, 0.42], [0.82, 1.68, 4.09], [9.91, 5.25, 0.4], [2.74, 1.85, 8.37], [9.16, 1.05, 9.93], [10.57, 1.51, 6.93], [6.63, 9.69, 10.54], [6.61, 1.81, 1.97], [7.58, 7.18, 0.79], [4.63, 9.79, 8.34], [4.74, 1.76, 6.02], [9.46, 2.57, 1.63], [4.55, 3.5, 3.18], [6.85, 8.37, 3.25], [0.14, 9.55, 7.69], [9.84, 8.37, 10.17], [8.35, 4.25, 8.12], [9.66, 9.77, 4.81], [2.84, 8.08, 3.13], [2.28, 8.13, 9.48]]}}, "density": {"method": "The volume that VASP's r²SCAN+rVV10 gave after the learned potential's quench.", "known_error": "It was 4% from the measured density (root mean square) in 45 oxide glasses and dense films.", "g_per_cm3": 6.05}, "thermal_conductivity": {"method": "Calculated by the harmonic theory of Allen and Feldman, in r²SCAN+rVV10 without spin, by our plane-wave PAW DFT code. That relaxed the cell's atoms again at its volume, to 0.003 eV/Å, and found its force constants by perturbation theory, at 500 eV and Γ. They were interpolated to 4×4×4 wavevectors, with the long-ranged forces of the Born charges. A mode's diffusivity sums its couplings to the others by the heat flux, and we gave that sum's delta function a Gaussian's standard deviation of 0.93 meV, which is four spacings of the lower half of the modes. The modes have Bose–Einstein statistics, and the structure is frozen at every temperature. Anharmonicity, the long free paths of sound waves, any electrons' heat and a film's interfaces are left out.", "known_error": "It usually reads low, and it failed its check on films. For about 55 bulk oxide glasses at room temperature, it gave a median 0.8 of the measured value, and 0.65 to 1.1 for eight in ten. About a quarter of those were measured as diffusivities, which we multiplied by our own heat capacities. For 19 oxide and nitride films the median was 0.8 too, but that range was 0.5 to 1.6, and it predicted the changes between one laboratory's films no better than assuming none. In–Zn and In–Ga–Zn oxides read 0.45 to 0.75, and no oxide of Hf or Zr could be checked. Other temperatures are nearly unchecked, and the cold values can be much lower still, as Si₃N₄'s was at 100 K.", "at_300_k_w_per_m_k": 0.844, "along_x_y_and_z_at_300_k_w_per_m_k": [0.804, 0.87, 0.858], "by_temperature_w_per_m_k": {"100 K": 0.496, "150 K": 0.64, "200 K": 0.735, "250 K": 0.8, "300 K": 0.844, "400 K": 0.897, "500 K": 0.925, "600 K": 0.942}}, "dielectric_response": {"method": "Perturbation theory in r²SCAN+rVV10 by our DFT code, on a shifted 2×2×2 mesh, with the ions' part from the harmonic modes at Γ. One soft mode can dominate that part in a cell.", "known_error": "These weren't themselves checked against measurements. In 356 oxide cells both constants were a median 2% above those of a method in VASP, whose static constant erred by about 25% against measured oxides. That one was 1.6 to 1.8 times too high for five of nine films with much La or Zr, and only 0.4 to 0.6 of the four highest measured constants, those of Nb₂O₅, SrTa₂O₆, LaLuO₃ and a bismuth borate.", "electronic_dielectric_constant": 4.35, "static_dielectric_constant": 14.9, "mean_born_charges_e": {"O": -2.08, "Sn": 3.87, "Zn": 2.16}}, "notes_on_the_results": {"remarks": ["1 of the 6 melts showed Bragg peaks at first, and ended amorphous only when cooled again, faster."]}, "run_times": ["r²SCAN+rVV10 relaxation, perturbation theory with a field and Allen–Feldman sums in our DFT code (102 atoms): 613 s on 16 vCPUs (AMD EPYC)."]}